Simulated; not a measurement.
{"formula": "ZrRhIrPt", "space_group": "Pmmm", "property": "electric field gradients and quadrupole couplings", "method": {"name": "r²SCAN", "program": "dft", "known_error": "These runs use's own PAW data, which differ from the ground state's."}, "notes": ["The gradients are for atoms at rest. Vzz is the tensor's principal value of largest size. A coupling is the size of eQVzz/h, for the isotope's tabulated quadrupole moment Q (Stone, IAEA, INDC(NDS)-0833, 2021).", "Spin–orbit coupling is left out, which can move the gradients at and beside Ir and Pt. In our tests it moved some heavy elements' by next to nothing, and Bi's in Bi₂Se₃ by over half.", "We haven't compared a gradient at Pt with measurement, so the known error doesn't cover it."], "caution": "Some of these results are doubtful; see the notes after them.", "values": {"sites": {"Zr": {"Vzz_1e21_V_per_m2": 1.35, "asymmetry": 0.9, "isotope": "91Zr", "quadrupole_coupling_size_MHz": 5.75, "highest_NQR_line_MHz": 1.54}, "Rh": {"Vzz_1e21_V_per_m2": -2.41, "asymmetry": 0.84}, "Ir": {"Vzz_1e21_V_per_m2": -7.52, "asymmetry": 0.03, "Vzz_axis": "along c", "isotope": "191Ir", "quadrupole_coupling_size_MHz": 148, "highest_NQR_line_MHz": 74.2}, "Pt": {"Vzz_1e21_V_per_m2": -5.55, "asymmetry": 0.99}}}, "structure": {"cell": {"a": 3.902, "b": 3.989, "c": 4}, "sites": [["Zr", "1a", 0, 0, 0], ["Rh", "1d", 0.5, 0, 0.5], ["Ir", "1f", 0.5, 0.5, 0], ["Pt", "1g", 0, 0.5, 0.5]], "relaxed_in": "r²SCAN", "starting_structure": "a calculated one from the Alexandria database"}, "ground_state": {"method": "r²SCAN", "program": "dft", "energy_above_hull_meV_per_atom": 12, "magnetic_order": "none"}, "notes_on_the_results": {"notes": ["By Löwdin's projections in the DFT code, Ir's d orbitals hold 7.98 electrons, and dxy + dx²−y² − (dxz + dyz)/2 − dz² is +0.07, with z along the axis of Vzz. These counts move charge from anions to cations, so they compare only between sites with like neighbours, and to about 0.03 electron. A positive imbalance makes Vzz more positive, but uneven p orbitals, which aren't counted, often outweigh it.", "The gradient at Pt is what is left of large parts that cancel.", "The gradient at Ir is less sure than the known error says.", "At Zr, Rh and Pt, a coarser mesh of k-points may change the gradient by up to a quarter, or by 0.04 × 10²¹ V/m² where it is small.", "Where the asymmetry is near 1, Vzz's sign and axis say little."]}, "run_times": {"this_property": ["r²SCAN single point with electric field gradients (4 atoms, 15,960 k-points): 92 s on 4 vCPUs (Intel Xeon).", "r²SCAN single point with electric field gradients on a coarser k-mesh as a check (4 atoms, 6,300 k-points): 78 s on 4 vCPUs (Intel Xeon).", "r²SCAN single point (4 atoms, 3,380 k-points): 32 s on 4 vCPUs (AMD EPYC).", "Together these used 13 vCPU-minutes."]}}